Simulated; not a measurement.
{"formula": "CuMgCoF6", "space_group": "C2/c", "property": "electric field gradients and quadrupole couplings", "method": {"name": "r²SCAN+U (U = 2.3 eV on Co)", "program": "dft", "known_error": "In our tests on 74 crystals, none a known magnet or with a U, 83 quadrupole couplings lay typically 10% from the measured ones, but small ones can be far off, and in four salts with nearly degenerate d orbitals Fe's Mössbauer splittings were mostly 1.6 to 3 times too large."}, "notes": ["The gradients are for atoms at rest. Vzz is the tensor's principal value of largest size. A coupling is the size of eQVzz/h, for the isotope's tabulated quadrupole moment Q (Stone, IAEA, INDC(NDS)-0833, 2021). A site's number counts its element's sites in the structure's order.", "The gradients are those of the magnetic state, whose order, uneven filling of the orbitals or slight distortion can give a site a gradient or an asymmetry that the structure's symmetry forbids. Where it makes a site's atoms differ, the largest is given. An NQR line leaves out the hyperfine field of that order, which would split it.", "The remaining notes are on the crystal's structure and ground state.", "r²SCAN+U can choose the wrong magnetic order, or give one to a crystal that really has none."], "caution": "Some of these results are doubtful; see the notes after them.", "values": {"sites": {"Cu": {"Vzz_1e21_V_per_m2": -24.1, "asymmetry": 0.83, "Vzz_axis": "at 90° to its shortest bond (to F)", "isotope": "63Cu", "quadrupole_coupling_size_MHz": 128, "highest_NQR_line_MHz": 71.2}, "Mg": {"Vzz_1e21_V_per_m2": -1.49, "asymmetry": 0.39, "isotope": "25Mg", "quadrupole_coupling_size_MHz": 7.18, "highest_NQR_line_MHz": 2.09}, "Co": {"Vzz_1e21_V_per_m2": 9.58, "asymmetry": 0.33, "isotope": "59Co", "quadrupole_coupling_size_MHz": 97.3, "highest_NQR_line_MHz": 20.6}, "F1": {"Vzz_1e21_V_per_m2": 10.4, "asymmetry": 0.65}, "F2": {"Vzz_1e21_V_per_m2": 8.39, "asymmetry": 0.94}, "F3": {"Vzz_1e21_V_per_m2": -6.73, "asymmetry": 0.77}}}, "structure": {"cell": {"a": 5.109, "b": 8.927, "c": 8.786, "beta": 91.08}, "sites": [["Cu", "4a", 0, 0, 0], ["Mg", "4e", 0, 0.3213, 0.25], ["Co", "4e", 0, 0.6545, 0.25], ["F", "8f", 0.1554, 0.1525, 0.375], ["F", "8f", 0.1718, 0.4864, 0.3708], ["F", "8f", 0.1814, 0.1826, 0.8654]], "relaxed_in": "r²SCAN+U (U = 2.3 eV on Co)", "starting_structure": "a calculated one from the Alexandria database"}, "ground_state": {"method": "r²SCAN+U", "program": "dft", "energy_above_hull_meV_per_atom": 59, "magnetic_order": "ferrimagnetic", "kind_of_order_is_decided_in_this_method": false}, "notes_on_the_results": {"notes": ["By Löwdin's projections, Cu's d orbitals hold 9.17 electrons, and dxy + dx²−y² − (dxz + dyz)/2 − dz² is −0.70, with z along the axis of Vzz. These counts move charge from anions to cations, so they compare only between sites with like neighbours, and to about 0.03 electron. A positive imbalance makes Vzz more positive, but uneven p orbitals, which aren't counted, often outweigh it.", "Where the asymmetry is near 1, Vzz's sign and axis say little.", "The remaining notes are on the crystal's structure and ground state.", "The crystal's relaxation began in space group P-31c with 18 atoms in the primitive cell, and didn't keep that symmetry.", "The magnetic order is undecided, since the lowest states are too close to rank with confidence.", "The electrons with a U may settle in several states, and this is the lowest that a search found in this cell.", "The crystal has moments on Cu, which has no U, and in our tests on such compounds the gap in r²SCAN+U was typically a third of HSE06's."]}, "run_times": {"this_property": ["r²SCAN+U single point with electric field gradients (36 atoms, 90 k-points, spin-polarised): 91 s on 16 vCPUs (AMD EPYC).", "r²SCAN+U single point (36 atoms, 90 k-points, spin-polarised): 92 s on 16 vCPUs (AMD EPYC).", "Together these used 49 vCPU-minutes."]}}